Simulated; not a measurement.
{"material": "amorphous Si₆₇Li₃₃ oxide", "nominal_atomic_percent": {"Li": 13.17, "O": 60.08, "Si": 26.75}, "how_its_cells_were_made": "The learned potential PET-MAD-S 1.6 cooled 6 melts of about 99 atoms (starting temperature 4000 to 4400 K) at 110 to 120 K/ps, with its pressure corrected to DFT's, to 45% of their starting temperature, and then to 300 K in a few ps. VASP, in r²SCAN+rVV10 without spin, then relaxed each glass's atoms and volume at 0 K. Springs kept the hot anions from pairing. So fast a quench leaves more disorder than a real glass has, and the composition may really crystallise or unmix.", "cell": "Number 4 of 6. One cell's values scatter about the glass's.", "atoms_in_the_cell": {"Li": 12, "O": 58, "Si": 26}, "structure": {"method": "A learned potential's quench, last relaxed in r²SCAN+rVV10 by our DFT code.", "cubic_cell_side_angstrom": 10.621, "positions_angstrom": {"Li": [[2.09, 5.54, 1.2], [2.29, 3.85, 9.24], [5.12, 5.49, 8.59], [7.27, 0.33, 3.13], [2.96, 8.89, 6.16], [2.32, 2.88, 1.15], [7.1, 3.28, 9.51], [5.0, 0.74, 0.71], [3.66, 3.25, 7.23], [0.15, 4.59, 0.05], [5.08, 10.0, 3.67], [2.25, 8.49, 9.37]], "O": [[0.52, 6.24, 4.59], [6.79, 0.59, 5.02], [10.53, 8.74, 1.04], [6.39, 6.73, 3.0], [0.63, 0.85, 1.11], [4.56, 8.45, 2.2], [9.16, 10.5, 2.44], [2.85, 6.86, 5.71], [9.16, 7.16, 7.46], [2.12, 10.36, 9.8], [6.78, 1.21, 9.21], [0.33, 2.25, 7.07], [2.46, 7.14, 3.08], [6.85, 7.27, 8.76], [7.99, 9.5, 9.73], [9.53, 4.72, 5.94], [8.88, 7.12, 10.4], [3.36, 9.42, 4.28], [3.19, 7.82, 8.01], [3.27, 1.23, 0.85], [0.69, 3.02, 4.05], [4.48, 0.1, 8.69], [0.24, 8.29, 9.09], [2.52, 2.36, 5.68], [6.69, 10.21, 7.23], [0.81, 6.36, 0.15], [6.95, 8.05, 6.27], [2.28, 9.49, 1.75], [6.98, 9.05, 4.14], [6.47, 7.97, 0.62], [2.93, 2.24, 8.64], [4.72, 6.0, 1.13], [0.01, 8.94, 3.84], [8.9, 9.82, 5.74], [9.45, 2.43, 2.32], [9.37, 0.94, 8.55], [5.49, 0.91, 2.53], [3.45, 5.09, 7.71], [5.47, 1.9, 6.94], [7.51, 3.07, 5.78], [8.59, 1.15, 0.34], [0.88, 4.07, 1.7], [0.63, 0.39, 5.26], [9.43, 4.76, 3.29], [2.24, 0.22, 7.23], [0.19, 3.11, 9.6], [5.37, 2.75, 4.39], [1.06, 6.3, 7.53], [5.72, 4.33, 9.93], [0.5, 8.64, 6.44], [3.18, 2.44, 3.13], [8.69, 3.42, 8.09], [7.23, 5.41, 7.04], [8.49, 6.74, 4.69], [8.61, 7.94, 2.47], [3.15, 4.25, 0.25], [2.68, 4.72, 4.27], [5.21, 3.44, 1.77]], "Si": [[1.41, 1.32, 6.34], [9.72, 1.1, 1.5], [2.13, 6.24, 4.41], [2.11, 0.17, 0.79], [9.67, 5.63, 4.61], [7.56, 7.01, 7.32], [4.7, 4.44, 0.54], [6.29, 2.06, 5.5], [7.27, 9.65, 5.75], [7.54, 7.96, 10.06], [8.24, 4.16, 6.71], [10.45, 7.55, 10.52], [3.08, 8.67, 2.92], [2.29, 3.15, 4.27], [4.82, 2.33, 2.88], [8.22, 0.46, 9.56], [0.09, 7.59, 7.61], [2.92, 0.68, 8.67], [2.72, 6.46, 7.34], [5.52, 7.24, 1.71], [10.45, 9.62, 5.32], [7.57, 7.59, 3.66], [5.8, 0.68, 7.98], [9.81, 9.0, 2.45], [10.05, 2.46, 8.41], [10.47, 3.61, 2.78]]}}, "density": {"method": "The volume that VASP's r²SCAN+rVV10 gave after the learned potential's quench.", "known_error": "It was 4% from the measured density (root mean square) in 45 oxide glasses and dense films.", "g_per_cm3": 2.41}, "thermal_conductivity": {"method": "Calculated by the harmonic theory of Allen and Feldman, in r²SCAN+rVV10 without spin, by our plane-wave PAW DFT code. That relaxed the cell's atoms again at its volume, to 0.003 eV/Å, and found its force constants by perturbation theory, at 500 eV and Γ. They were interpolated to 4×4×4 wavevectors, with the long-ranged forces of the Born charges. A mode's diffusivity sums its couplings to the others by the heat flux, and we gave that sum's delta function a Gaussian's standard deviation of 1.5 meV, which is four spacings of the lower half of the modes. The modes have Bose–Einstein statistics, and the structure is frozen at every temperature. Anharmonicity, the long free paths of sound waves, any electrons' heat and a film's interfaces are left out.", "known_error": "It usually reads low, and it failed its check on films. For about 55 bulk oxide glasses at room temperature, it gave a median 0.8 of the measured value, and 0.65 to 1.1 for eight in ten. About a quarter of those were measured as diffusivities, which we multiplied by our own heat capacities. For 19 oxide and nitride films the median was 0.8 too, but that range was 0.5 to 1.6, and it predicted the changes between one laboratory's films no better than assuming none. In–Zn and In–Ga–Zn oxides read 0.45 to 0.75, and no oxide of Hf or Zr could be checked. Other temperatures are nearly unchecked, and the cold values can be much lower still, as Si₃N₄'s was at 100 K.", "at_300_k_w_per_m_k": 1.06, "along_x_y_and_z_at_300_k_w_per_m_k": [0.919, 1.09, 1.16], "by_temperature_w_per_m_k": {"100 K": 0.498, "150 K": 0.714, "200 K": 0.867, "250 K": 0.977, "300 K": 1.06, "400 K": 1.17, "500 K": 1.24, "600 K": 1.29}}, "dielectric_response": {"method": "Perturbation theory in r²SCAN+rVV10 by our DFT code, on a shifted 2×2×2 mesh, with the ions' part from the harmonic modes at Γ. One soft mode can dominate that part in a cell.", "known_error": "These weren't themselves checked against measurements. In 356 oxide cells both constants were a median 2% above those of a method in VASP, whose static constant erred by about 25% against measured oxides. That one was 1.6 to 1.8 times too high for five of nine films with much La or Zr, and only 0.4 to 0.6 of the four highest measured constants, those of Nb₂O₅, SrTa₂O₆, LaLuO₃ and a bismuth borate.", "electronic_dielectric_constant": 2.35, "static_dielectric_constant": 6.16, "mean_born_charges_e": {"Li": 1.06, "O": -1.65, "Si": 3.19}}, "run_times": ["r²SCAN+rVV10 relaxation, perturbation theory with a field and Allen–Feldman sums in our DFT code (96 atoms): 346 s on 16 vCPUs (AMD EPYC)."]}